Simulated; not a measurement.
{"formula": "MgMo2O5", "space_group": "Cmcm", "property": "infrared spectrum", "method": {"name": "r²SCAN+U (U = 2.7 eV on Mo), from the harmonic vibrations at Γ and the Born charges, with those charges from Berry phases, and with the electronic permittivity in HSE06", "program": "dft", "known_error": "In our tests of r²SCAN on 200 measured infrared and Raman lines of 41 crystals, half of the frequencies were within 1.6% and nine in ten within 7%, soft ones worst, but no intensity was compared with a measurement; none of those tests was on a magnet."}, "notes": ["In our tests HSE06's electronic permittivity was 5% below the measured one in MnO, and 7 to 25% below PBEsol+U's in four oxides.", "By symmetry, the optical modes are 8Ag + 5B1g + 3B2g + 8B3g, seen in Raman spectra alone; 7B1u + 7B2u + 4B3u, seen in infrared spectra alone; and 3Au, seen in neither.", "Only a few kinds of bond are examined in naming a mode's motion, so it may also stretch others.", "The magnetic order has less symmetry than the atoms, and the modes are averaged over its domains, so any splitting that it causes is left out.", "The lines are at their harmonic, transverse frequencies. Stability away from Γ wasn't calculated. Intensities are areas, averaged over directions and for a mole of the formula as it's written. A relative one has the largest as 100, and is null where symmetry forbids the line. Brackets give the direction of the field that is absorbed. Only the main shares of the kinetic energy are given.", "The remaining notes are on the crystal's structure and ground state.", "The gap in r²SCAN+U may be too narrow, but a U on Mo or W can also open a gap in a crystal that is really a metal.", "r²SCAN+U can choose the wrong magnetic order, or give one to a crystal that really has none."], "caution": "The crystal's structure or ground state is in some doubt; see the notes after the results.", "structure": {"cell": {"a": 3.812, "b": 10.216, "c": 10.335}, "sites": [["Mg", "4c", 0, 0.1883, 0.25], ["Mo", "8f", 0, 0.1332, 0.5689], ["O", "4c", 0, 0.7693, 0.25], ["O", "8f", 0, 0.0448, 0.1152], ["O", "8f", 0, 0.3113, 0.0607]], "relaxed_in": "r²SCAN+U (U = 2.7 eV on Mo)", "starting_structure": "a calculated one from the Alexandria database"}, "values": {"infrared_active_lines": 18, "strongest_line_cm-1": 527, "its_intensity_km_per_mol": 2642, "total_intensity_km_per_mol": 8519, "highest_polar_longitudinal_frequency_cm-1": 837, "lines": [{"frequency_cm-1": 83, "symmetry": "B1u (∥ c)", "relative_intensity": 0, "raman_active": false, "kinetic_energy": "Mo 69%, O 29%"}, {"frequency_cm-1": 94, "symmetry": "Au", "relative_intensity": null, "raman_active": false, "kinetic_energy": "Mo 70%, O 30%"}, {"frequency_cm-1": 135, "symmetry": "B1g", "relative_intensity": null, "raman_active": true, "kinetic_energy": "Mo 69%, Mg 17%"}, {"frequency_cm-1": 148, "symmetry": "B2g", "relative_intensity": null, "raman_active": true, "kinetic_energy": "O 52%, Mo 48%"}, {"frequency_cm-1": 157, "symmetry": "B2u (∥ b)", "relative_intensity": 0, "raman_active": false, "kinetic_energy": "Mo 69%, O 30%"}, {"frequency_cm-1": 161, "symmetry": "B3g", "relative_intensity": null, "raman_active": true, "kinetic_energy": "Mo 85%"}, {"frequency_cm-1": 177, "symmetry": "B1g", "relative_intensity": null, "raman_active": true, "kinetic_energy": "O 78%"}, {"frequency_cm-1": 199, "symmetry": "B2g", "relative_intensity": null, "raman_active": true, "kinetic_energy": "O 53%, Mo 47%"}, {"frequency_cm-1": 206, "symmetry": "Ag", "relative_intensity": null, "raman_active": true, "kinetic_energy": "Mg 40%, Mo 38%, O 22%"}, {"frequency_cm-1": 212, "symmetry": "Ag", "relative_intensity": null, "raman_active": true, "kinetic_energy": "Mo 88%"}, {"frequency_cm-1": 213, "symmetry": "Au", "relative_intensity": null, "raman_active": false, "kinetic_energy": "O 80%, Mo 20%"}, {"frequency_cm-1": 227, "symmetry": "B3u (∥ a)", "relative_intensity": 7, "raman_active": false, "kinetic_energy": "O 69%, Mo 20%"}, {"frequency_cm-1": 245, "symmetry": "B3u (∥ a)", "relative_intensity": 1, "raman_active": false, "kinetic_energy": "Mg 62%, O 34%"}, {"frequency_cm-1": 262, "symmetry": "B3g", "relative_intensity": null, "raman_active": true, "kinetic_energy": "O 65%, Mo 35%"}, {"frequency_cm-1": 264, "symmetry": "B1u (∥ c)", "relative_intensity": 11, "raman_active": false, "kinetic_energy": "O 57%, Mg 38%"}, {"frequency_cm-1": 265, "symmetry": "B1g", "relative_intensity": null, "raman_active": true, "kinetic_energy": "Mg 52%, O 32%, Mo 16%"}, {"frequency_cm-1": 276, "symmetry": "Ag", "relative_intensity": null, "raman_active": true, "kinetic_energy": "O 81%"}, {"frequency_cm-1": 287, "symmetry": "B2u (∥ b)", "relative_intensity": 4, "raman_active": false, "kinetic_energy": "O 54%, Mg 39%"}, {"frequency_cm-1": 305, "symmetry": "B3g", "relative_intensity": null, "raman_active": true, "kinetic_energy": "Mg 74%, O 17%"}, {"frequency_cm-1": 335, "symmetry": "B3g", "relative_intensity": null, "raman_active": true, "kinetic_energy": "Mo 49%, O 36%, Mg 15%"}, {"frequency_cm-1": 348, "symmetry": "B2u (∥ b)", "relative_intensity": 1, "raman_active": false, "kinetic_energy": "O 45%, Mg 45%"}, {"frequency_cm-1": 355, "symmetry": "B1u (∥ c)", "relative_intensity": 0, "raman_active": false, "kinetic_energy": "Mg 41%, O 37%, Mo 22%"}, {"frequency_cm-1": 378, "symmetry": "B1u (∥ c)", "relative_intensity": 0, "raman_active": false, "kinetic_energy": "O 75%, Mo 18%"}, {"frequency_cm-1": 383, "symmetry": "Ag", "relative_intensity": null, "raman_active": true, "kinetic_energy": "O 50%, Mg 42%"}, {"frequency_cm-1": 383, "symmetry": "B2u (∥ b)", "relative_intensity": 30, "raman_active": false, "kinetic_energy": "O 85%, Mo 15%"}, {"frequency_cm-1": 406, "symmetry": "Ag", "relative_intensity": null, "raman_active": true, "kinetic_energy": "O 59%, Mo 34%"}, {"frequency_cm-1": 422, "symmetry": "B2u (∥ b)", "relative_intensity": 26, "raman_active": false, "kinetic_energy": "O 81%"}, {"frequency_cm-1": 424, "symmetry": "B1u (∥ c)", "relative_intensity": 49, "raman_active": false, "kinetic_energy": "O 84%", "motion": "stretches Mo–O"}, {"frequency_cm-1": 439, "symmetry": "B3g", "relative_intensity": null, "raman_active": true, "kinetic_energy": "O 94%"}, {"frequency_cm-1": 442, "symmetry": "B3g", "relative_intensity": null, "raman_active": true, "kinetic_energy": "O 93%", "motion": "stretches Mo–O"}, {"frequency_cm-1": 452, "symmetry": "Ag", "relative_intensity": null, "raman_active": true, "kinetic_energy": "O 87%"}, {"frequency_cm-1": 461, "symmetry": "B3u (∥ a)", "relative_intensity": 44, "raman_active": false, "kinetic_energy": "O 77%, Mg 19%"}, {"frequency_cm-1": 465, "symmetry": "B1g", "relative_intensity": null, "raman_active": true, "kinetic_energy": "O 80%, Mg 19%"}, {"frequency_cm-1": 495, "symmetry": "Ag", "relative_intensity": null, "raman_active": true, "kinetic_energy": "O 95%", "motion": "stretches Mo–O"}, {"frequency_cm-1": 520, "symmetry": "Au", "relative_intensity": null, "raman_active": false, "kinetic_energy": "O 90%", "motion": "stretches Mo–O"}, {"frequency_cm-1": 527, "symmetry": "B3u (∥ a)", "relative_intensity": 100, "raman_active": false, "kinetic_energy": "O 92%", "motion": "stretches Mo–O"}, {"frequency_cm-1": 533, "symmetry": "B1u (∥ c)", "relative_intensity": 8, "raman_active": false, "kinetic_energy": "O 99%", "motion": "stretches Mo–O"}, {"frequency_cm-1": 562, "symmetry": "B2u (∥ b)", "relative_intensity": 0, "raman_active": false, "kinetic_energy": "O 85%", "motion": "stretches Mo–O"}, {"frequency_cm-1": 620, "symmetry": "B3g", "relative_intensity": null, "raman_active": true, "kinetic_energy": "O 88%", "motion": "stretches Mo–O"}, {"frequency_cm-1": 644, "symmetry": "B2g", "relative_intensity": null, "raman_active": true, "kinetic_energy": "O 95%", "motion": "stretches Mo–O"}, {"frequency_cm-1": 646, "symmetry": "B1g", "relative_intensity": null, "raman_active": true, "kinetic_energy": "O 95%", "motion": "stretches Mo–O"}, {"frequency_cm-1": 723, "symmetry": "B1u (∥ c)", "relative_intensity": 3, "raman_active": false, "kinetic_energy": "O 93%", "motion": "stretches Mo–O"}, {"frequency_cm-1": 738, "symmetry": "B3g", "relative_intensity": null, "raman_active": true, "kinetic_energy": "O 91%", "motion": "stretches Mo–O"}, {"frequency_cm-1": 749, "symmetry": "B2u (∥ b)", "relative_intensity": 36, "raman_active": false, "kinetic_energy": "O 92%", "motion": "stretches Mo–O"}, {"frequency_cm-1": 750, "symmetry": "Ag", "relative_intensity": null, "raman_active": true, "kinetic_energy": "O 94%", "motion": "stretches Mo–O"}]}, "ground_state": {"method": "r²SCAN+U", "program": "dft", "energy_above_hull_meV_per_atom": 95, "magnetic_order": "antiferromagnetic"}, "notes_on_the_results": {"notes": ["The Born charges, as means over directions and each element's atoms, are 2.32 for Mg, 4.66 for Mo and −2.33 for O. A line's dipole needn't follow from the mean Born charges, since their principal values run from 3.54 to 5.72 for Mo and from −4.95 to −0.96 for O.", "The remaining notes are on the crystal's structure and ground state.", "A U works against bonds between atoms of Mo or W, and favours moments in their place. In this crystal, atoms of Mo or W have moments, and their polyhedra share edges or faces. Not all such neighbours really bond. But if these do, their moments, their couplings and the gap may be false, and a form with shorter bonds may be more stable. An oxide may also seem much more stable than it is: of 36 with such moments, the U lowered the energy above the hull in 28, and by over 100 meV per atom in 11."]}, "run_times": {"this_property": ["r²SCAN+U finite-difference Γ-point phonons with their ground state (32 atoms, 40 k-points, spin-polarised): 63 min on 16 vCPUs (AMD EPYC).", "r²SCAN+U single point with Berry-phase polarisation, 27 runs (32 atoms, 72 k-points, spin-polarised): 2.3 to 5.6 min each on 16 vCPUs (AMD EPYC), summing to 1.9 h.", "HSE06 single point (32 atoms, 12 k-points, spin-polarised): 6.6 min on 16 vCPUs (AMD EPYC).", "HSE06 DFPT permittivity and Born charges with their ground state (32 atoms, 12 k-points, spin-polarised): 54 min on 32 vCPUs (AMD EPYC).", "Together these used 77 vCPU-hours."]}}